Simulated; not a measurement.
{"formula": "LaSe", "space_group": "Fm-3m", "property": "relaxed structure and ground state", "method": {"name": "BLYP", "program": "dft", "in_general": "The crystal is relaxed with density functional theory in a plane-wave PAW code, using BLYP, a GGA functional, with spin. DFT starts from a learned potential's guess (PET-MAD or PET-OMat) where that lies near the starting structure, and from the starting structure too where the guess goes far. A few collinear magnetic orders are tried wherever a moment survives, and the relaxation keeps the starting symmetry unless such an order lowers it. All this is at 0 K, for perfectly ordered crystals, without zero-point energy, spin–orbit coupling, a Hubbard U or long-range dispersion forces."}, "structure": {"cell": {"a": 6.225}, "sites": [["La", "4a", 0, 0, 0], ["Se", "4b", 0.5, 0.5, 0.5]], "relaxed_in": "BLYP", "starting_structure": "a measured one from the Crystallography Open Database", "before_relaxation": {"space_group": "Fm-3m", "cell": {"a": 6.044}, "sites": [["La", "4a", 0, 0, 0], ["Se", "4b", 0.5, 0.5, 0.5]]}}, "values": {"volume_Å3_per_atom": 30.15, "density_g_per_cm3": 6.0, "formation_energy_eV_per_atom": -1.988, "band_gap_eV": 0.0, "magnetic_order": "none"}, "measured": ["Measured at an unlisted temperature: a = 6.044 Å (Inorganic Materials (USSR) 5, 217, 1969; COD 1539378). The relaxed volume is 9.3% larger."], "notes_on_the_results": {"notes": ["Relaxed LaSe: space group Fm-3m, 2 atoms in the primitive cell, 30.15 Å³ per atom, 6.00 g/cm³", "Neighbours: La has 6 Se at 3.11 Å [LaSe₆ octahedron]. Se has 6 La at 3.11 Å.", "Formation energy: −1.988 eV per atom, from double hcp La (space group P6_3/mmc) and trigonal Se (space group P3_121).", "Magnetism: no moments. No lower state came from starting with parallel spins.", "Band gap (BLYP): none, so it is a metal. The density of states at the Fermi level, averaged over about 0.1 eV, is 0.78 per eV per atom."]}, "run_times": {"this_calculation": ["BLYP single point, 4 runs (2 atoms): from 1 s (1,024 k-points, light settings) to 3 s (1,024 k-points, spin-polarised, light settings) on 4 vCPUs, summing to 9 s.", "BLYP relaxation, 2 runs (2 atoms): 6 s (12×12×12 k-mesh, 6 steps) and 9 s (15×15×15 k-mesh, 4 steps) on 4 vCPUs.", "BLYP single point with band energies (2 atoms, 9×9×9 k-mesh, bands at 132 k-points): 3 s on 4 vCPUs (Intel Xeon).", "Together these used 1.8 vCPU-minutes."]}}